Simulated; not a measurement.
{"formula": "LaAlO3", "space_group": "R-3c", "property": "a dopant's or impurity's charge states, levels and formation energy", "of": {"defect": "Au on La's site"}, "series": ["Guests on La's site in LaAlO3 (R-3c)", "Au on La's site in different crystals"], "results": {"r²SCAN": {"method": {"name": "r²SCAN supercell at one k-point, searched from several starting structures in PBEsol, corrected for its size, and set against HSE06's band edges", "program": "VASP 6.6.1 for the supercells and the alignment of the band edges, and our DFT code for the host's permittivities, gap in HSE06 and competing phases, with our own scripts for the search, the relaxations and the size correction", "known_error": "As it's run here, against 33 measured levels of 4d and 5d metals on a site (21 in Si or Ge), this method was 0.18 eV off on average, or 14% of the gap (35% at worst), and mostly too high, where guessing mid-gap is 26% off. Any that it didn't find in the gap (5) count as at its edge. That passed our mark. The tests of the method as it's run here weren't blind: the calculation, and our rules for which values count, were refined after results on those cases had been seen, though nothing was fitted to them. Localised holes have come out as much as 0.8 eV too deep, which for Zn in Ga₂O₃ was 108% of the measured depth. Formation energies were checked only for 8 interstitial 3d metals in Si, and were 0.43 eV (16%) from measured ones on average, and mostly too low.", "formation_energies": "They are VASP's, all lowered by 0.07 eV, which is our DFT code's difference from it on single points at a charge of −2, each with its own elements. That is because VASP's PAW files here are lighter."}, "values": {"host_band_gap_in_HSE06_eV": 5.32, "stable_charges": [1, 0, -2, -3, -4], "further_charges_may_be_stable": true, "transition_levels": [{"charges": "+1/0", "rests_on": "the carrier's orbital in the distorted cell without it, which avoids self-interaction", "above_valence_band_eV": 0.94, "below_conduction_band_eV": 4.38, "kind": "hole localised at the defect"}, {"charges": "0/-2", "above_valence_band_eV": 1.74, "below_conduction_band_eV": 3.58}, {"charges": "-2/-3", "above_valence_band_eV": 4.89, "below_conduction_band_eV": 0.43}, {"charges": "-3/-4", "above_valence_band_eV": 5.21, "below_conduction_band_eV": 0.11}], "formation_energy_with_fermi_level_at_valence_band_top_eV": {"+2": 2.87, "+1": 2.84, "0": 3.78, "-1": 5.52, "-2": 7.26, "-3": 12.15, "-4": 17.36}, "formation_energy_with_fermi_level_in_mid_gap_eV": 1.94, "growth_for_these_energies": {"favours_the_defect": "most", "chemical_potentials_from_elements_at_0_K_eV": {"Au": 0.0, "La": -8.14}, "in_equilibrium_with": ["elemental Au", "O₂ gas at 1000 K and 1 bar", "solid Al₂O₃ from the Materials Project"]}, "unpaired_electrons": {"+1": 1, "0": 0, "-2": 0, "-3": 1, "-4": 0}, "capture_of_a_carrier": {"charge_before": 0, "captures": "electron", "zero_phonon_line_eV": 3.57, "relaxation_energy_eV": 1.46, "mean_phonon_energy_meV": 59, "huang_rhys_factor": null, "classical_barrier_to_nonradiative_capture_eV": 0.76, "emission_peak_if_radiative_eV": 2.11, "emission_width_at_300_K_eV": 0.77}}, "bader_charges": {"method": "Bader's partition of r²SCAN's density in our DFT code, on VASP's structures and spins, in units of e. They are usually much smaller than formal charges.", "by_the_cell's_charge": {"0": {"guest": 1.12, "atom_that_it_replaces": 2.15, "nearest_neighbours": [{"element": "O", "count": 5, "mean_charge": -1.39, "in_the_perfect_crystal": -1.58}]}, "−2": {"guest": 0.52, "atom_that_it_replaces": 2.15, "nearest_neighbours": [{"element": "O", "count": 12, "mean_charge": -1.57, "in_the_perfect_crystal": -1.58}]}, "−3": {"guest": -0.04, "atom_that_it_replaces": 2.15, "nearest_neighbours": [{"element": "Al", "count": 8, "mean_charge": 2.6, "in_the_perfect_crystal": 2.6}, {"element": "O", "count": 12, "mean_charge": -1.58, "in_the_perfect_crystal": -1.58}]}, "−4": {"guest": -0.58, "atom_that_it_replaces": 2.15, "nearest_neighbours": [{"element": "Al", "count": 8, "mean_charge": 2.6, "in_the_perfect_crystal": 2.6}, {"element": "O", "count": 12, "mean_charge": -1.59, "in_the_perfect_crystal": -1.58}]}}}, "second_code": {"method": "Our DFT code repeated the stable states in r²SCAN as single points on VASP's structures and spins, with its own PAW files and its own energies of the elements. It then searched each for a lower electronic state, with the spin free and the atoms held. The structures, the band edges, any change in a larger supercell and any hydrogen-like estimate are taken from the first calculation, so those aren't checked. For a localised carrier only the closed shell at its structure was repeated, since its energy is taken from that.", "levels_above_valence_band": {"(+1/0)": {"VASP_eV": 0.94, "dft_eV": 0.93, "difference_as_percent_of_the_gap": -0.1}, "(0/−2)": {"VASP_eV": 1.74, "dft_eV": 1.77, "difference_as_percent_of_the_gap": 0.6}, "(−2/−3)": {"VASP_eV": 4.89, "dft_eV": 4.88, "difference_as_percent_of_the_gap": -0.2}, "(−3/−4)": {"VASP_eV": 5.21, "dft_eV": 5.2, "difference_as_percent_of_the_gap": -0.2}}, "formation_energy_from_the_elements_in_mid_gap": {"VASP_eV": 10.15, "dft_eV": 10.08, "difference_as_percent": -0.7}, "search_by_charge": {"0": "It found no state more than 0.05 eV lower.", "−2": "It found no state more than 0.05 eV lower.", "−3": "It found no state more than 0.05 eV lower.", "−4": "It found no state more than 0.05 eV lower."}}, "g0w0": {"method": "Our DFT code ran G₀W₀ from r²SCAN, without spin–orbit coupling, on the host's own cell, with a k-mesh of 3×3×3, and on the defect's closed shells, with the supercell's 80 sites and one k-point. A closed shell's quasiparticle gives the level with the atoms held, and our own code corrects that for the cell's size, taking its charge as a point. VASP's energy of the relaxation that follows is added where an electron leaves, and subtracted where one arrives. A level that takes several electrons at once is the mean of its steps. These levels weren't converged in the cell's size or checked against measurements, and a d or f level can depend strongly on the functional from which G₀W₀ starts.", "host's_gap_eV": 5.89, "levels": {"(0/−2)": {"r²SCAN's_level_as_percent_of_HSE06's_gap": 33, "G₀W₀'s_level_above_its_valence_band_eV": 1.62, "steps": [{"from_charge": 0, "to_charge": -1, "G₀W₀'s_level_with_the_atoms_held_eV": 3.13, "r²SCAN's_relaxation_energy_eV": 1.46}, {"from_charge": -2, "to_charge": -1, "G₀W₀'s_level_with_the_atoms_held_eV": 0.69, "r²SCAN's_relaxation_energy_eV": 0.87}]}, "(−2/−3)": {"r²SCAN's_level_as_percent_of_HSE06's_gap": 92, "G₀W₀'s_level_above_its_valence_band_eV": 5.1, "as_percent_of_its_gap": 87, "steps": [{"from_charge": -2, "to_charge": -3, "G₀W₀'s_level_with_the_atoms_held_eV": 6.0, "r²SCAN's_relaxation_energy_eV": 0.9}]}, "(−3/−4)": {"r²SCAN's_level_as_percent_of_HSE06's_gap": 98, "G₀W₀'s_level_above_its_valence_band_eV": 5.51, "as_percent_of_its_gap": 94, "steps": [{"from_charge": -4, "to_charge": -3, "G₀W₀'s_level_with_the_atoms_held_eV": 4.73}]}}}}, "HSE06": {"method": {"name": "HSE06 supercell at one k-point, with the atoms relaxed from where r²SCAN left them after a search in PBEsol, and corrected for its size", "program": "Our DFT code, after the semilocal runs in VASP 6.6.1, with our own scripts for the search, the relaxations and the size correction", "known_error": "As it's run here, against 33 measured levels of 4d and 5d metals on a site (21 in Si or Ge), this method was 0.12 eV off on average, or 10% of the gap (32% at worst), and mostly too high, where guessing mid-gap is 26% off. Any that it didn't find in the gap (6) count as at its edge. That passed our mark. The tests of the method as it's run here weren't blind: the calculation, and our rules for which values count, were refined after results on those cases had been seen, though nothing was fitted to them. It usually binds a localised hole less deeply than the study in r²SCAN does."}, "values": {"host_band_gap_eV": 5.48, "stable_charges": [1, 0, -2, -3, -4], "transition_levels": [{"charges": "+1/0", "above_valence_band_eV": 0.56, "below_conduction_band_eV": 4.91}, {"charges": "0/-2", "above_valence_band_eV": 1.72, "below_conduction_band_eV": 3.76}, {"charges": "-2/-3", "above_valence_band_eV": 5.02, "below_conduction_band_eV": 0.45}, {"charges": "-3/-4", "above_valence_band_eV": 5.31, "below_conduction_band_eV": 0.16}]}}, "DD-RSH-CAM": {"method": {"name": "DD-RSH-CAM supercell at one k-point, with the atoms relaxed from where r²SCAN left them after a search in PBEsol, and corrected for its size", "program": "Our DFT code, after the semilocal runs in VASP 6.6.1, with our own scripts for the search, the relaxations and the size correction", "known_error": "As it's run here, against 31 measured levels of 4d and 5d metals on a site (21 in Si or Ge), this method was 0.17 eV off on average, or 13% of the gap (32% at worst), and mostly too high, where guessing mid-gap is 25% off. Any that it didn't find in the gap (6) count as at its edge. That passed our mark. It gave no value for 2 more. The tests of the method as it's run here weren't blind: the calculation, and our rules for which values count, were refined after results on those cases had been seen, though nothing was fitted to them. Localised holes have come out over 1 eV too deep, which for Li in MgO is over 150% of the measured depth."}, "values": {"host_band_gap_eV": 6.42, "stable_charges": [2, 1, 0, -2, -3, -4], "transition_levels": [{"charges": "+2/+1", "above_valence_band_eV": 0.17, "below_conduction_band_eV": 6.25}, {"charges": "+1/0", "above_valence_band_eV": 1.28, "below_conduction_band_eV": 5.14}, {"charges": "0/-2", "above_valence_band_eV": 2.22, "below_conduction_band_eV": 4.2}, {"charges": "-2/-3", "above_valence_band_eV": 5.81, "below_conduction_band_eV": 0.61}, {"charges": "-3/-4", "above_valence_band_eV": 6.25, "below_conduction_band_eV": 0.17}]}}}, "formation_energy_from_the_elements_in_mid_gap": {"about": "The guest comes from its element at 0 K, and any atom that it replaces returns to its own, so no compound limits their chemical potentials. The Fermi level is in the middle of HSE06's gap, and each method has its own lowest charge there. The elements have r²SCAN's structures and magnetic orders in each method, but for weak moments and moves worth under 0.05 eV, and any change that r²SCAN found in a larger supercell is added in each. Unless it's noted otherwise, the r²SCAN and rev-vdW-DF2 values are VASP's, shifted by our DFT code's difference from it on single points in r²SCAN. The HSE06 value comes from the same code and supercells as its levels, with no dispersion forces. The rev-vdW-DF2 value comes from single points in VASP on r²SCAN's structures and spins, at each charge within 0.5 eV of the lowest in r²SCAN. HSE06's and rev-vdW-DF2's formation energies haven't been checked against measurements. HSE06's value rests on elemental La, and a hybrid is poorly suited to a metal with partly filled d bands.", "r²SCAN": {"program": "VASP, shifted towards our DFT code", "charge": -2, "energy_eV": 10.08}, "HSE06": {"program": "our DFT code", "charge": -2, "energy_eV": 9.86, "by_charge_with_fermi_level_at_valence_band_top_eV": {"+1": 11.33, "0": 11.89, "−2": 15.34, "−3": 20.37, "−4": 25.68}}, "rev-vdW-DF2": {"program": "VASP, shifted towards our DFT code", "charge": -2, "energy_eV": 9.55}, "agreement": {"on_the_sign": "they agree", "spread_eV": 0.53, "spread_as_percent_of_the_mean_size": 5}}, "explaining_quantities": {"about": "These are for the first supercell, and the charges that came out stable, except those whose energy is only an estimate. Each functional relaxes from the last one's structure, and stops once it's predicted to gain under 8 meV more (16 in r²SCAN, after its first step), so distances may be a few hundredths of an Å off its own minimum, or still the last one's. One k-point can split bonds that should be equal, by as much as 6% for a soft centre in a narrow gap, and so a splitting of that size doesn't show a real distortion. A guest's move off its site may be false too. Orbitals are Kohn–Sham ones at the supercell's one k-point, which misses the band edges, and count from that functional's own valence-band top with no correction for the cell's charge, so they aren't transition levels. The nearest atoms needn't all be bonded.", "host_band_edges_on_r²SCAN's_structure_with_the_mean_potentials_aligned": {"r²SCAN": {"valence_band_top_eV": 0.0, "conduction_band_bottom_eV": 4.39}, "HSE06": {"valence_band_top_eV": -0.78, "conduction_band_bottom_eV": 4.54}}, "host_static_permittivity_in_r²SCAN_principal_values": [26.1, 26.1, 29.2], "r²SCAN": {"moments_and_shares": "within VASP's atomic spheres", "nearest_atoms_of_the_replaced_atom_Å": {"O": [2.52, 2.52, 2.52, 2.68, 2.68, 2.68, 2.68, 2.68, 2.68, 2.84, 2.85, 2.85]}, "by_charge": {"+1": {"nearest_atoms_Å": {"O": [2.05, 2.06, 2.06, 2.06, 2.15, 3.04, 3.05, 3.32, 3.33, 3.33], "Al": [2.78, 2.78]}, "guest_off_its_site_Å": 0.82, "largest_move_of_a_host_atom_Å": 0.33, "percent_of_the_trapped_carrier_on_the_guest": 45}, "0": {"nearest_atoms_Å": {"O": [2.08, 2.08, 2.09, 2.1, 2.43, 3.02, 3.03, 3.25, 3.26, 3.28], "Al": [2.8]}, "guest_off_its_site_Å": 0.7, "largest_move_of_a_host_atom_Å": 0.33, "the_cell's_moment_μB": 0, "highest_filled_orbital": {"eV": 0.0, "percent_on_the_guest": 21}, "lowest_empty_orbital": {"eV": 1.5, "percent_on_the_guest": 47}}, "-2": {"nearest_atoms_Å": {"O": [2.55, 2.59, 2.61, 2.77, 2.77, 2.78, 2.78, 2.79, 2.8, 2.9, 2.91, 2.92]}, "guest_off_its_site_Å": 0.02, "largest_move_of_a_host_atom_Å": 0.11, "the_cell's_moment_μB": 0, "highest_filled_orbital": {"eV": 0.66, "percent_on_the_guest": 65}, "lowest_empty_orbital": {"eV": 4.07, "percent_on_the_guest": 56}}, "-3": {"nearest_atoms_Å": {"O": [2.83, 2.83, 2.84, 2.91, 2.92, 2.93]}, "guest_off_its_site_Å": 0.01, "largest_move_of_a_host_atom_Å": 0.22, "the_cell's_moment_μB": 1, "moment_on_the_guest_μB": 0.41, "highest_filled_orbital": {"eV": 3.55, "percent_on_the_guest": 57}, "lowest_empty_orbital": {"eV": 4.24, "percent_on_the_guest": 55}}, "-4": {"nearest_atoms_Å": {"O": [2.87, 2.87, 2.87, 2.87, 2.88, 2.89, 2.95, 2.95, 2.97]}, "guest_off_its_site_Å": 0.01, "largest_move_of_a_host_atom_Å": 0.3, "the_cell's_moment_μB": 0, "highest_filled_orbital": {"eV": 3.81, "percent_on_the_guest": 55}, "lowest_empty_orbital": {"eV": 4.88, "percent_on_the_guest": 0}}}}, "HSE06": {"moments_and_shares": "Hirshfeld's and Voronoi's, in our DFT code", "nearest_atoms_of_the_replaced_atom_Å": {"O": [2.49, 2.49, 2.5, 2.68, 2.68, 2.69, 2.69, 2.69, 2.69, 2.86, 2.88, 2.88]}, "by_charge": {"+1": {"nearest_atoms_Å": {"O": [2.02, 2.02, 2.03, 2.03, 2.14, 3.08, 3.08, 3.36, 3.36], "Al": [2.77, 2.77], "La": [3.36]}, "guest_off_its_site_Å": 0.87, "largest_move_of_a_host_atom_Å": 0.34, "the_cell's_moment_μB": 1, "moment_on_the_guest_μB": 0.36, "highest_filled_orbital": {"eV": -0.09, "percent_on_the_guest": 0}, "lowest_empty_orbital": {"eV": 1.56, "percent_on_the_guest": 35}}, "0": {"nearest_atoms_Å": {"O": [2.04, 2.04, 2.05, 2.05, 2.41, 3.06, 3.07, 3.31, 3.31, 3.31], "Al": [2.78, 2.78]}, "guest_off_its_site_Å": 0.76, "largest_move_of_a_host_atom_Å": 0.35, "the_cell's_moment_μB": 0, "highest_filled_orbital": {"eV": -0.02, "percent_on_the_guest": 16}, "lowest_empty_orbital": {"eV": 3.09, "percent_on_the_guest": 43}}, "-2": {"nearest_atoms_Å": {"O": [2.53, 2.57, 2.59, 2.78, 2.78, 2.79, 2.8, 2.92, 2.93, 2.95]}, "guest_off_its_site_Å": 0.03, "largest_move_of_a_host_atom_Å": 0.13, "the_cell's_moment_μB": 0, "highest_filled_orbital": {"eV": 0.59, "percent_on_the_guest": 52}, "lowest_empty_orbital": {"eV": 5.34, "percent_on_the_guest": 47}}, "-3": {"nearest_atoms_Å": {"O": [2.83, 2.83, 2.84, 2.84, 2.85, 2.86, 2.92, 2.93, 2.95]}, "guest_off_its_site_Å": 0.02, "largest_move_of_a_host_atom_Å": 0.25, "the_cell's_moment_μB": 1, "moment_on_the_guest_μB": 0.51, "highest_filled_orbital": {"eV": 4.09, "percent_on_the_guest": 50}, "lowest_empty_orbital": {"eV": 5.48, "percent_on_the_guest": 47}}, "-4": {"nearest_atoms_Å": {"O": [2.88, 2.88, 2.88, 2.88, 2.9, 2.9, 2.96, 2.96, 2.98]}, "guest_off_its_site_Å": 0.02, "largest_move_of_a_host_atom_Å": 0.34, "the_cell's_moment_μB": 0, "highest_filled_orbital": {"eV": 4.36, "percent_on_the_guest": 49}, "lowest_empty_orbital": {"eV": 6.13, "percent_on_the_guest": 1}}}}, "DD-RSH-CAM": {"moments_and_shares": "Hirshfeld's and Voronoi's, in our DFT code", "nearest_atoms_of_the_replaced_atom_Å": {"O": [2.5, 2.51, 2.51, 2.68, 2.68, 2.68, 2.69, 2.69, 2.69, 2.86, 2.86, 2.87]}, "by_charge": {"+2": {"nearest_atoms_Å": {"O": [1.97, 1.97, 1.98, 2.15, 2.15, 2.15, 3.11, 3.11, 3.12], "Al": [2.72, 3.12, 3.13]}, "guest_off_its_site_Å": 0.8, "largest_move_of_a_host_atom_Å": 0.5, "the_cell's_moment_μB": 0, "highest_filled_orbital": {"eV": -0.11, "percent_on_the_guest": 0}, "lowest_empty_orbital": {"eV": 3.1, "percent_on_the_guest": 35}}, "+1": {"nearest_atoms_Å": {"O": [2.01, 2.01, 2.01, 2.01, 2.14, 3.08, 3.08, 3.38], "Al": [2.77, 2.77], "La": [3.36, 3.36]}, "guest_off_its_site_Å": 0.89, "largest_move_of_a_host_atom_Å": 0.34, "the_cell's_moment_μB": 1, "moment_on_the_guest_μB": 0.32, "highest_filled_orbital": {"eV": -0.1, "percent_on_the_guest": 0}, "lowest_empty_orbital": {"eV": 2.98, "percent_on_the_guest": 32}}, "0": {"nearest_atoms_Å": {"O": [2.03, 2.03, 2.04, 2.04, 2.4, 3.07, 3.07, 3.32, 3.32, 3.32], "Al": [2.78, 2.78]}, "guest_off_its_site_Å": 0.77, "largest_move_of_a_host_atom_Å": 0.36, "the_cell's_moment_μB": 0, "highest_filled_orbital": {"eV": -0.02, "percent_on_the_guest": 16}, "lowest_empty_orbital": {"eV": 4.35, "percent_on_the_guest": 43}}, "-2": {"nearest_atoms_Å": {"O": [2.56, 2.59, 2.61, 2.78, 2.78, 2.79, 2.79, 2.8, 2.91, 2.92, 2.94]}, "guest_off_its_site_Å": 0.02, "largest_move_of_a_host_atom_Å": 0.12, "the_cell's_moment_μB": 0, "highest_filled_orbital": {"eV": 0.44, "percent_on_the_guest": 43}, "lowest_empty_orbital": {"eV": 6.5, "percent_on_the_guest": 47}}, "-3": {"nearest_atoms_Å": {"O": [2.83, 2.84, 2.85, 2.85, 2.92, 2.93, 2.94]}, "guest_off_its_site_Å": 0.01, "largest_move_of_a_host_atom_Å": 0.24, "the_cell's_moment_μB": 1, "moment_on_the_guest_μB": 0.51, "highest_filled_orbital": {"eV": 4.57, "percent_on_the_guest": 50}, "lowest_empty_orbital": {"eV": 6.68, "percent_on_the_guest": 47}}, "-4": {"nearest_atoms_Å": {"O": [2.83, 2.83, 2.88, 2.88, 2.88, 2.88, 2.9, 2.9, 2.96, 2.96, 2.98]}, "guest_off_its_site_Å": 0.02, "largest_move_of_a_host_atom_Å": 0.33, "the_cell's_moment_μB": 0, "highest_filled_orbital": {"eV": 4.89, "percent_on_the_guest": 50}, "lowest_empty_orbital": {"eV": 7.18, "percent_on_the_guest": 1}}}}}, "structure": {"host": {"relaxed_in": "r²SCAN", "relaxed_by": "our DFT code", "cell": {"a": 5.369, "c": 13.111}, "sites": [["La", "6a", 0, 0, 0.25], ["Al", "6b", 0, 0, 0], ["O", "18e", 0.47, 0, 0.25]], "starting_structure": "a measured one from the Crystallography Open Database"}, "defect_in_r²SCAN": {"supercell_vectors_Å": [[-5.369, 3.1, 8.74], [-5.369, -3.1, -8.74], [0.0, -6.199, 8.74]], "the_16_nearest_atoms_from_the_guest_by_charge_Å": {"+1": [["O", -0.27, -0.64, 1.93], ["O", 0.7, -0.09, -1.93], ["O", -1.52, -1.38, -0.13], ["O", 1.96, 0.62, 0.13], ["O", 1.07, -1.86, 0.0], ["Al", -0.43, -2.5, 1.15], ["Al", 2.38, -0.88, -1.15], ["O", -1.96, 0.11, -2.32], ["O", 0.89, 1.77, 2.32], ["O", -3.25, 0.69, 0.05], ["O", 1.02, 3.16, -0.05], ["O", -1.86, 1.52, 2.31], ["O", -0.39, 2.37, -2.31], ["Al", -0.47, 0.74, -3.25], ["Al", -0.41, 0.79, 3.26], ["Al", 2.21, 2.3, 1.12]], "0": [["O", -0.22, -0.73, 1.93], ["O", 0.74, -0.18, -1.93], ["O", -1.47, -1.49, -0.15], ["O", 2.03, 0.53, 0.14], ["O", 1.21, -2.1, 0.01], ["Al", 2.38, -1.01, -1.09], ["Al", -0.32, -2.57, 1.1], ["O", 0.95, 1.68, 2.33], ["O", -1.93, 0.02, -2.34], ["O", 1.09, 3.07, -0.06], ["O", -3.2, 0.59, 0.06], ["O", -1.81, 1.43, 2.33], ["O", -0.34, 2.28, -2.33], ["Al", -0.42, 0.64, -3.25], ["Al", -0.35, 0.68, 3.25], ["Al", 2.27, 2.19, 1.12]], "-2": [["O", -1.28, -2.2, 0.01], ["O", 2.59, 0.01, 0.0], ["O", -1.3, 2.26, 0.0], ["O", -1.45, 0.68, 2.26], ["O", -1.46, -0.66, -2.27], ["O", 1.32, -0.92, -2.27], ["O", 0.16, 1.62, -2.26], ["O", 0.17, -1.59, 2.28], ["O", 1.33, 0.94, 2.27], ["O", 1.46, -2.51, 0.0], ["O", -2.91, 0.02, 0.0], ["O", 1.46, 2.54, 0.01], ["Al", -2.65, -1.52, -1.08], ["Al", 0.01, -3.06, 1.09], ["Al", 2.67, -1.52, -1.08], ["Al", 0.01, 0.01, -3.26]], "-3": [["O", 2.74, 0.0, 0.0], ["O", -1.37, -2.37, 0.01], ["O", -1.37, 2.37, -0.01], ["O", -1.46, 0.71, 2.29], ["O", -1.47, -0.7, -2.29], ["O", 1.36, -0.92, -2.3], ["O", 0.14, -1.63, 2.3], ["O", 0.14, 1.64, -2.3], ["O", 1.36, 0.93, 2.31], ["O", 1.45, -2.52, 0.0], ["O", -2.92, 0.0, 0.0], ["O", 1.46, 2.54, 0.01], ["Al", 0.0, 0.01, -3.25], ["Al", 0.01, 0.0, 3.25], ["Al", -2.66, -1.54, -1.08], ["Al", -2.66, 1.55, 1.08]], "-4": [["O", -1.39, 2.44, 0.0], ["O", -1.4, -2.43, 0.0], ["O", 2.81, 0.01, 0.0], ["O", -1.49, 0.74, 2.34], ["O", 1.39, -0.92, -2.34], ["O", 0.13, -1.66, 2.34], ["O", -1.49, -0.72, -2.34], ["O", 1.39, 0.95, 2.34], ["O", 0.13, 1.68, -2.34], ["O", -2.95, 0.0, 0.0], ["O", 1.48, -2.55, 0.0], ["O", 1.49, 2.57, 0.0], ["Al", 0.01, 0.01, 3.25], ["Al", 0.01, 0.01, -3.25], ["Al", -2.66, -1.54, -1.09], ["Al", 0.0, -3.07, 1.08]]}}}, "notes": {"on all the methods": ["Charges from +2 to −4 were calculated, in a supercell of 80 atoms whose images lie 10.7 Å apart. There, at one mean-value k-point, away from Γ, VASP relaxed 104 defect structures with PBEsol, and then, with r²SCAN, the best at each charge that the defect held. A relaxation stops, often at its first step in the second functional, once it is predicted to gain under 4 meV more in the first or 8 meV in the second (16 after its first step), and that gain is counted. One that runs out of steps may have up to 50 meV left. The size correction (after Kumagai and Oba) uses a static permittivity of 26 to 29 by axis. Of the structures in PBEsol, 52 began from random distortions, at charges of +2, +1, 0, −1, −2, −3 and −4, and six of these came to no usable end. Where PBEsol left other forms near the best there, the lowest few were relaxed in r²SCAN too. Last, 15 in PBEsol began from the best structure of a nearby charge. That stage found no clearly lower state that is counted.", "With r²SCAN, VASP also ran the states that are stable or nearly so in a larger supercell, of 200 atoms whose images lie 14.2 Å apart, but not every run there finished and came to rest. So they all keep the first cell's energies.", "An electron that might trap itself beside it wasn't sought.", "Only the nearest neighbours are listed, so longer bonds may be left out.", "Every value leaves out spin–orbit coupling, which in r²SCAN hardly changes the host's gap. It is strong in the 5d shell of Au, so any level or spin that involves that shell is less sure.", "The host was relaxed with its symmetry kept. On a coarser k-mesh that both codes took, VASP's gap with the supercell's PAW files differs from our DFT code's in HSE06 by +0.005 eV (+0.1%), and in DD-RSH-CAM by +0.012 eV (+0.2%).", "DD-RSH-CAM's share of exact exchange comes from the electronic permittivity in r²SCAN, and wasn't made self-consistent. Fitted to the screening in the random-phase approximation on r²SCAN's bands, its inverse range is 1.53 Å⁻¹.", "The search can still miss a lower structure. In 91 settled defects of a random sample, twelve further random starting structures at each charge that they held lowered the least energy at some Fermi level by over 0.1 eV in 11, in r²SCAN's first supercell. The median of those falls was 0.4 eV (17% of the gap), and the largest 1.9 eV. Counting unstable charges too, 27 of 424 states fell by over 0.1 eV. This record's values include no such further random structures.", "To scale any error here, 0.1 eV is 1.9% of this crystal's gap in HSE06. The tests and other runs of ours that the methods' notes cite mostly used earlier builds of the programs."], "on r²SCAN": ["Aligned by the mean electrostatic potential, HSE06's valence-band top lies 0.78 eV below r²SCAN's, and its conduction-band bottom 0.14 eV above r²SCAN's, whose gap is 4.39 eV with the supercell's settings. Unless it is said below, a deep level stays put while those edges move, so its depth changes by that edge's shift.", "At the level (+1/0) the hole is localised on and around one Au (one with 5 O neighbours). Its energy is taken from the orbital that it empties, in the distorted cell with that orbital filled, since r²SCAN would spread it out, and moves with the valence-band top from r²SCAN to HSE06. The level (0/−2) takes more than one electron at once, but there the charge −1 lies 0.00 eV higher, so near that a negative U isn't shown.", "At a charge of 0, it has 5 O at 2.08 to 2.43 Å, where La had 12 O at 2.52 to 2.85 Å (of which 7 O are now 3.02 to 3.39 Å away), and lies 0.7 Å off the site. At a charge of −2, it has 12 O at 2.55 to 2.92 Å, where La had 12 O at 2.52 to 2.85 Å. At a charge of +1 the defect has the localised hole. 45% of its orbital is on one Au, with 36% on one O nearby. The Au's 5 bonds to O, of 2.08 to 2.43 Å, shorten by between 0.02 and 0.28 Å.", "At a charge of +2 it or the atoms near it can rearrange, but the best such structure that was found misses being stable by 0.03 eV where it comes nearest: it has 6 O at 2.05 to 2.26 Å, where La had 12 O at 2.52 to 2.85 Å (of which 6 O are now 3.06 to 3.43 Å away), and lies 0.7 Å off the site.", "At a charge of 0 the defect can capture an electron from the conduction-band bottom, which frees 3.57 eV. The atoms then move, by 6.1 amu^½ Å in mass-weighted distance, and give 1.46 eV to phonons, so the emission peaks at 2.11 eV. Of that relaxation, 0.41 eV is the correction for the cell's size, mostly for the ions' polarisation beyond it. The motion and its forces are only those within the cell. By the forces that set off that motion, the phonons' mean energy is 59 meV. That makes the band 0.69 eV wide at half its height in the cold, and 0.77 eV at 300 K. The two states' parabolas cross 0.76 eV up, which is the classical barrier to capture without light. Any error in HSE06's gap passes into these energies. This capture is at the level (0/−1), 1.75 eV above the valence-band top and 3.57 eV below the conduction-band bottom. That isn't among the levels above, since the state at a charge of −1 misses being stable by 0.00 eV where it comes nearest. In that state, with one unpaired electron and 49% of the atoms' spin on one Au, it has 6 O at 2.20 to 2.86 Å, where La had 12 O at 2.52 to 2.85 Å (of which 6 O are now 2.90 to 3.16 Å away), and lies 0.4 Å off the site. Stiff modes rule the phonons' mean energy, and far softer ones the atoms' motion, so that Huang–Rhys factor can't be trusted. This isn't the light of a transition within Au's own d or f shells, which wasn't calculated. In our tests of an earlier version of this method in GaN, emission peaks were 0.15 to 0.9 eV too low, or 4 to 26% of its gap.", "Where Au has a partly filled d or f shell, its levels are less sure, since r²SCAN misplaces such a shell. Much of the conduction-band bottom lies on La, whose 4f levels r²SCAN misplaces, so the defect's levels are less sure than usual. That near the conduction-band bottom, and at so high a charge, (−3/−4) may not lie in the gap at all, given the error of the correction for the cell's size. No sure result came of the search for a distortion that traps a hole at a charge of 0, so a lower state at a charge of +1 may have been missed.", "By this method a hole also traps itself in the perfect crystal, by 0.36 eV, so no more than the rest of its depth binds it to the defect.", "O₂ is taken as no richer than at 1000 K and 1 bar, and all else is at 0 K. With the Fermi level less than 1.69 eV below the conduction-band bottom its energy is below zero, so it would form until it had pushed the Fermi level back.", "The size correction reaches 1.9 eV, so the energy at a charge of −4 is less sure. The level (−3/−4) lies inside r²SCAN's own conduction band, and would leave the gap if it moved with that edge to HSE06's. HSE06 often makes so wide a gap too narrow, by a few tenths of an eV or, in the widest, by over 2 eV, so levels may lie further from one edge or both than is given, and one just inside the true gap may be missed. The edges' error also passes into the formation energies of charged states, and of those with a shallow or localised carrier.", "The chemical potentials rest on energies at 0 K in r²SCAN, by our DFT code, of the elements, the host and any competing phases, each relaxed within its symmetry and searched for lower magnetic states in small cells. Those phases were picked from lists of known and predicted crystals by earlier calculations and learned potentials' estimates, so one may have been missed. Unmeasured cells that seem to be only the host with a little of the guest weren't counted."], "on HSE06": ["Our DFT code then relaxed the perfect cell and eight of the defect's structures in HSE06, on the same lattice. The perfect cell's atoms moved by up to 0.03 Å, which gained 0.03 eV, and the defect's structures were given the same moves beforehand. The valence-band top and the gap of 5.48 eV are HSE06's by our DFT code for the crystal's own cell, whose atoms were relaxed likewise, but on a k-mesh and with its symmetry kept. That widened the gap by 0.16 eV.", "At each structure's end our DFT code searched for a lower electronic state, with the net spin free. The atoms were held in that search, so it can miss a state that is lower only once they have moved. For the states that count it found none more than 0.03 eV lower.", "As the Fermi level rises through the gap, the defect's charge goes from +1 to 0, then −2, then −3, then −4. (+1/0) lies 0.56 eV above the valence-band top and 4.91 eV below the conduction-band bottom. (0/−2) lies 1.72 eV above the valence-band top and 3.76 eV below the conduction-band bottom. It takes more than one electron at once (negative U), and there the charge −1 lies 0.10 eV higher. (−2/−3) lies 5.02 eV above the valence-band top and 0.45 eV below the conduction-band bottom. (−3/−4) lies 5.31 eV above the valence-band top and 0.16 eV below the conduction-band bottom.", "Counting from the valence-band top, the study from r²SCAN's energies, in HSE06's gap of 5.32 eV on r²SCAN's structure, has (+1/0) at 0.94 eV; (0/−2) at 1.74 eV; (−2/−3) at 4.89 eV; (−3/−4) at 5.21 eV. That study's energy at a charge of +1 isn't plain r²SCAN's, whose self-interaction tends to spread a carrier. The trapped hole's energy is taken from its orbital, as calculated in the same structure without that carrier.", "At a charge of 0, it has 5 O at 2.04 to 2.41 Å, where La had 12 O at 2.49 to 2.87 Å (of which 7 O are now 3.06 to 3.42 Å away), and lies 0.8 Å off the site. At a charge of +1, with one unpaired electron and 81% of the atoms' spin on one O and one Au, it has 5 O at 2.02 to 2.14 Å, where La had 12 O at 2.49 to 2.87 Å (of which 7 O are now 3.08 to 3.57 Å away), and lies 0.9 Å off the site. At a charge of −2, it has 12 O at 2.53 to 2.95 Å, where La had 12 O at 2.49 to 2.87 Å.", "At a charge of +2 it can rearrange, but the best such structure that was found misses being stable by 0.08 eV where it comes nearest: it has 6 O at 1.99 to 2.16 Å, where La had 12 O at 2.49 to 2.87 Å (of which 6 O are now 3.11 to 3.52 Å away), and lies 0.8 Å off the site.", "The defect's own relaxation in HSE06 gained 0.22 eV at +2, 0.09 eV at +1, 0.04 eV at 0, 0.03 eV at −1, 0.01 eV at −2, 0.02 eV at −3 and 0.04 eV at −4. With self-interaction taken out, the study in r²SCAN traps a hole 0.94 eV from the valence-band top, at a charge of +1. Methods can differ by half an eV or more on such a carrier, even on one structure.", "The following capture's numbers are only for information, and aren't settled, since one of its two states isn't counted as stable. At a charge of 0 the defect can capture an electron from the conduction-band bottom, which frees 3.65 eV. The atoms then move, by 6.1 amu^½ Å in mass-weighted distance, and give 1.68 eV to phonons, so the emission peaks at 1.97 eV. Of that relaxation, 0.41 eV is the correction for the cell's size, mostly for the ions' polarisation beyond it. The motion and its forces are only those within the cell. By the forces that set off that motion, the phonons' mean energy is 65 meV, and so the Huang–Rhys factor is 26. That makes the band 0.78 eV wide at half its height in the cold, and 0.84 eV at 300 K. The two states' parabolas cross 0.58 eV up, which is the classical barrier to capture without light. Any error in HSE06's gap passes into these energies. This capture is at the level (0/−1), 1.82 eV above the valence-band top and 3.65 eV below the conduction-band bottom. That isn't among the levels above, since the state at a charge of −1 misses being stable by 0.10 eV where it comes nearest. In that state, with one unpaired electron and 52% of the atoms' spin on one Au, it has 5 O at 2.16 to 2.53 Å, where La had 12 O at 2.49 to 2.87 Å (of which 7 O are now 2.89 to 3.22 Å away), and lies 0.5 Å off the site.", "Where Au has a partly filled d or f shell, its levels are less sure, since its starting structures and spins come from semilocal functionals, and a hybrid too can misplace such a shell. Much of the conduction-band bottom lies on La, whose 4f levels r²SCAN misplaces, so the defect's levels are less sure than usual. That near the conduction-band bottom, and at so high a charge, (−3/−4) may not lie in the gap at all, given the error of the correction for the cell's size. No sure result came of the search for a distortion that traps a hole at a charge of 0, so a lower state at a charge of +1 may have been missed.", "HSE06 often makes so wide a gap too narrow, by a few tenths of an eV or, in the widest, by over 2 eV, so levels may lie further from one edge or both than is given, and one just inside the true gap may be missed.", "The search can miss holes that are trapped on separate anions, and the hybrid was given a further start for them only where its notes say so, on one choice of atoms. So a state with several holes may lie lower than any here, by some tenths of an eV or more, which would move or add levels on the valence band's side."], "on DD-RSH-CAM": ["Our DFT code then relaxed the perfect cell and eight of the defect's structures in DD-RSH-CAM, on the same lattice. The perfect cell's atoms moved by up to 0.02 Å, which gained 0.02 eV, and the defect's structures were given the same moves beforehand. The valence-band top and the gap of 6.42 eV are DD-RSH-CAM's by our DFT code for the crystal's own cell, whose atoms were relaxed likewise, but on a k-mesh and with its symmetry kept. That widened the gap by 0.10 eV. DD-RSH-CAM's share of exact exchange falls from 100% at short range to 23% at long range, which is the inverse of the crystal's electronic permittivity, and is half way between at 0.3 Å.", "At each structure's end our DFT code searched for a lower electronic state, with the net spin free. The atoms were held in that search, so it can miss a state that is lower only once they have moved. For the states that count it found none more than 0.03 eV lower.", "As the Fermi level rises through the gap, the defect's charge goes from +2 to +1, then 0, then −2, then −3, then −4. (+2/+1) lies 0.17 eV above the valence-band top and 6.25 eV below the conduction-band bottom. (+1/0) lies 1.28 eV above the valence-band top and 5.14 eV below the conduction-band bottom. (0/−2) lies 2.22 eV above the valence-band top and 4.20 eV below the conduction-band bottom. It takes more than one electron at once (negative U), and there the charge −1 lies 0.11 eV higher. (−2/−3) lies 5.81 eV above the valence-band top and 0.61 eV below the conduction-band bottom. (−3/−4) lies 6.25 eV above the valence-band top and 0.17 eV below the conduction-band bottom.", "Counting from the valence-band top, the study from r²SCAN's energies, in HSE06's gap of 5.3 eV, has (+1/0) at 0.94 eV; (0/−2) at 1.74 eV; (−2/−3) at 4.89 eV; (−3/−4) at 5.21 eV. That puts (+1/0) 4.38 eV, (0/−2) 3.58 eV, (−2/−3) 0.43 eV and (−3/−4) 0.11 eV below HSE06's conduction-band bottom. That study's energy at a charge of +1 isn't plain r²SCAN's, whose self-interaction tends to spread a carrier. The trapped hole's energy is taken from its orbital, as calculated in the same structure without that carrier.", "At a charge of 0, it has 5 O at 2.03 to 2.40 Å, where La had 12 O at 2.51 to 2.86 Å (of which 7 O are now 3.07 to 3.45 Å away), and lies 0.8 Å off the site. At a charge of +1, with one unpaired electron and 84% of the atoms' spin on one O and one Au, it has 5 O at 2.01 to 2.14 Å, where La had 12 O at 2.51 to 2.86 Å (of which 7 O are now 3.08 to 3.61 Å away), and lies 0.9 Å off the site. At a charge of +2, it has 6 O at 1.97 to 2.15 Å, where La had 12 O at 2.51 to 2.86 Å (of which 6 O are now 3.11 to 3.54 Å away), and lies 0.8 Å off the site. At a charge of −2, it has 12 O at 2.56 to 2.94 Å, where La had 12 O at 2.51 to 2.86 Å.", "The defect's own relaxation in DD-RSH-CAM gained 0.34 eV at +2, 0.16 eV at +1, 0.08 eV at 0, 0.05 eV at −1, 0.01 eV at −2, 0.02 eV at −3 and 0.04 eV at −4. With self-interaction taken out, the study in r²SCAN traps a hole 0.94 eV from the valence-band top, at a charge of +1. Methods can differ by half an eV or more on such a carrier, even on one structure.", "The following capture's numbers are only for information, and aren't settled, since one of its two states isn't counted as stable. At a charge of 0 the defect can capture an electron from the conduction-band bottom, which frees 4.09 eV. The atoms then move, by 6.1 amu^½ Å in mass-weighted distance, and give 1.83 eV to phonons, so the emission peaks at 2.26 eV. Of that relaxation, 0.42 eV is the correction for the cell's size, mostly for the ions' polarisation beyond it. The motion and its forces are only those within the cell. By the forces that set off that motion, the phonons' mean energy is 67 meV, and so the Huang–Rhys factor is 27. That makes the band 0.83 eV wide at half its height in the cold, and 0.89 eV at 300 K. The two states' parabolas cross 0.70 eV up, which is the classical barrier to capture without light. Any error in DD-RSH-CAM's gap passes into these energies. This capture is at the level (0/−1), 2.32 eV above the valence-band top and 4.09 eV below the conduction-band bottom. That isn't among the levels above, since the state at a charge of −1 misses being stable by 0.11 eV where it comes nearest. In that state, with one unpaired electron and 53% of the atoms' spin on one Au, it has 5 O at 2.16 to 2.52 Å, where La had 12 O at 2.51 to 2.86 Å (of which 7 O are now 2.89 to 3.22 Å away), and lies 0.5 Å off the site.", "Where Au has a partly filled d or f shell, its levels are less sure, since its starting structures and spins come from semilocal functionals, and a hybrid too can misplace such a shell. Much of the conduction-band bottom lies on La, whose 4f levels r²SCAN misplaces, so the defect's levels are less sure than usual. That near the valence-band top, and at so high a charge, (+2/+1) may not lie in the gap at all, given the error of the correction for the cell's size. That near the conduction-band bottom, and at so high a charge, (−3/−4) may not lie in the gap at all, given the error of the correction for the cell's size. No sure result came of the search for a distortion that traps a hole at a charge of 0, so a lower state at a charge of +1 may have been missed.", "In the study in r²SCAN, the last hole at a charge of +2 is bound hardly more deeply, if at all, than one that traps itself in the perfect crystal, which gains 0.36 eV with its self-interaction avoided. So it may belong or pass to the host, and that charge may not be stable. In our tests on oxides of Zn, Cd or main-group metals, DD-RSH-CAM's gap was usually wider than the measured one, in nine of them by 0.7 eV on average. So this gap may be too wide, and levels may lie nearer one edge or both than is given.", "The search can miss holes that are trapped on separate anions, and the hybrid was given a further start for them only where its notes say so, on one choice of atoms. So a state with several holes may lie lower than any here, by some tenths of an eV or more, which would move or add levels on the valence band's side."]}, "run_times": ["HSE06 single point, with a search for lower states, in our DFT code, 2 runs (80 atoms): 240 to 993 s each on 8 vCPUs (AMD EPYC, Intel Xeon).", "HSE06 relaxation, with a search for lower states, in our DFT code, 9 runs (80 atoms): 300 to 3,073 s each on 8 vCPUs (AMD EPYC, Intel Xeon).", "HSE06 band edges of the host in our DFT code (10 atoms): 9 s on 16 vCPUs (AMD EPYC).", "HSE06 relaxation of the host's own cell in our DFT code (10 atoms): 35 s on 8 vCPUs (Intel Xeon).", "HSE06 band edges of the host in our DFT code (10 atoms): 36 s on 8 vCPUs (Intel Xeon).", "DD-RSH-CAM single point, with a search for lower states, in our DFT code, 2 runs (80 atoms): 349 to 581 s each on 8 vCPUs (AMD EPYC, Intel Xeon).", "DD-RSH-CAM relaxation, with a search for lower states, in our DFT code, 9 runs (80 atoms): 354 to 4,882 s each on 8 vCPUs (AMD EPYC, Intel Xeon).", "DD-RSH-CAM band edges of the host in our DFT code (10 atoms): 19 s on 16 vCPUs (AMD EPYC).", "DD-RSH-CAM relaxation of the host's own cell in our DFT code (10 atoms): 54 s on 8 vCPUs (Intel Xeon).", "DD-RSH-CAM band edges of the host in our DFT code (10 atoms): 38 s on 8 vCPUs (AMD EPYC).", "HSE06 single point of a reference in our DFT code, 2 runs (1 to 4 atoms): 15 to 67 s each on 8 vCPUs (AMD EPYC).", "r²SCAN single point, with a search for lower states, in our DFT code, 6 runs (80 atoms): 42 to 207 s each on 8 vCPUs (AMD EPYC, Intel Xeon).", "r²SCAN single point of a reference in our DFT code, 2 runs (1 to 4 atoms): 5 to 7 s each on 8 vCPUs (AMD EPYC, Intel Xeon).", "G₀W₀ of the host in our DFT code (10 atoms): 23 s on 16 vCPUs (Intel Xeon).", "G₀W₀ of a doped supercell in our DFT code, 3 runs (80 atoms): 70 to 241 s each on 16 vCPUs (AMD EPYC, Intel Xeon)."]}